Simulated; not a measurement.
{"formula": "Y2Ni4AlGe3", "space_group": "P-4m2", "property": "plasma frequency and Fermi velocity", "method": {"name": "r²SCAN", "program": "The DFT code and BoltzTraP2 26.3.1", "known_error": "In our tests on 28 metals, its plasma frequencies missed the measured ones by 13% in the median and were mostly too high, most of all in the magnets Fe and FeSn, at 1.7 and 2.6 times the measured."}, "notes": ["BoltzTraP2 interpolated the bands from 2023 irreducible k-points. The sums over the Fermi surface are at 300 K, without spin–orbit coupling. The plasma frequency is Drude's, unscreened. All electrons are taken to have one mean free path λ, which isn't calculated. Correlations that make electrons heavier are left out."], "values": {"plasma_frequency_eV": 4.44, "rms_fermi_velocity_1e5_m_per_s": 4.59, "resistivity_times_mean_free_path_1e-16_ohm_m2": 12.0, "lowest_plasma_frequency_eV": 3.4, "highest_plasma_frequency_eV": 4.87, "resistivity_times_mean_free_path_along_best_axis_1e-16_ohm_m2": 9.9, "resistivity_times_mean_free_path_along_worst_axis_1e-16_ohm_m2": 20.6}, "structure": {"cell": {"a": 4, "c": 9.843}, "sites": [["Y", "2g", 0, 0.5, 0.2476], ["Ni", "1a", 0, 0, 0], ["Ni", "1b", 0.5, 0.5, 0], ["Ni", "2g", 0, 0.5, 0.6339], ["Al", "1c", 0.5, 0.5, 0.5], ["Ge", "1d", 0, 0, 0.5], ["Ge", "2g", 0, 0.5, 0.8705]], "relaxed_in": "r²SCAN", "starting_structure": "a calculated one from the Alexandria database"}, "ground_state": {"method": "r²SCAN", "program": "dft", "energy_above_hull_meV_per_atom": 13, "magnetic_order": "none"}, "notes_on_the_results": {"notes": ["The plasma frequency is 4.87 eV in the ab plane and 3.40 along c, with a root mean square of 4.44. On their own k-mesh, these sums have 0.56 states per eV and atom at the Fermi level.", "The resistivity times λ is 9.90 × 10⁻¹⁶ Ω m² in the ab plane and 20.6 along c, with a harmonic mean of 12.0."]}, "run_times": {"this_property": ["r²SCAN single point with band energies (10 atoms, 294 k-points, bands at 60 k-points): 20 s on 4 vCPUs (AMD EPYC).", "r²SCAN single point with band energies, 9 runs (10 atoms, 294 k-points): from 15 s (bands at 140 k-points) to 34 s (bands at 1,011 k-points) on 16 vCPUs (AMD EPYC), summing to 3.7 min.", "BoltzTraP2, band interpolation and Boltzmann transport, 5 runs (10 atoms, 7 bands): from 5 s (60 irreducible k-points) to 31 s (2,023 irreducible k-points) on 4 vCPUs (AMD EPYC), summing to 55 s.", "Together these used 65 vCPU-minutes."]}}